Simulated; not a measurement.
{"title": "Ge dissolved in TiSi", "series": ["Ge in silicides, between the sites", "Ge in silicides, on a metal's site", "Ge in silicides, on a non-metal's site", "Guests in TiSi, between the sites", "Guests in TiSi, on the Si site", "Guests in TiSi, on the Ti site"], "method": "Plane-wave PAW DFT in our DFT code, in a neutral periodic cell of the ideal crystal, of fixed size, at 0 K, with no zero-point energy or spin–orbit coupling. The learned potential PET-MAD-S 1.6 proposed starting structures, and gives none of the values. r²SCAN relaxed them with quicker settings: a 2×2×2 k-mesh, a smearing of 0.2 eV, coarser grids, larger cores for a host's late metals, and plane waves that fade out around 390 eV. r²SCAN's energies are single points at those structures, on a 6×6×5 mesh (interpolated from a coarser one) with that cutoff at 390 eV and a search for lower electronic and magnetic states, and are extrapolated from a smearing of 0.1 eV to none. PBEsol, RPBE and optB86b-vdW gave single points on the coarse mesh, with spin only where r²SCAN has moments and with those structures stretched to each one's own lattice, and take r²SCAN's correction for the mesh.", "definitions": "A solution energy is that of putting one guest atom in the crystal, and is positive where that costs energy. The guest comes from diamond-cubic Ge. A removed host atom goes to a reservoir at either of two limits. Each is where the host meets that pure element (hexagonal close-packed Ti; diamond-cubic Si) or, if that comes first, where the other element's vacancies cost nothing. Each method has its own limits, which are named as in r²SCAN. These are outer bounds, which ignore antisites, the host's other compounds and any that the guest would form. A relaxation volume is by how much the defect would swell the crystal at a fixed shape (which the bulk modulus also assumes), from the cell's pressure. The strain energy is roughly what that swelling would take off the solution energy, and hasn't been taken off. A route's highest saddle includes the making of any vacancy, and so is its activation energy in equilibrium, along its easiest direction. Routes and sites that aren't listed aren't compared, and may be lower.", "known_errors": "These solution energies haven't been checked against measurements. Interstitials' barriers in compounds haven't been checked against measurements. In compounds, activation energies were on average 51% off the measured ones, and 9 of 10 were too high. That misses our mark for the values. In tests, a final mesh 1.6 times as dense moved 9 solution energies by 0.03 eV on average (0.9% of their size, and 0.06 eV at most). Cells of twice the size moved 15 solution energies by 0.05 eV on average (1.4% of their size, and 0.19 eV at most). VASP in our DFT code's place moved 9 solution energies by 0.01 eV on average (0.3% of their size, and 0.03 eV at most).", "host": {"name": "TiSi", "structure": "FeB type", "space_group": "Pnma (62)", "r²SCAN lattice constants, Å": [6.507, 3.631, 4.99], "r²SCAN bulk modulus, GPa": 155, "supercell": "96 sites, at least 11.91 Å from their images", "formation energy, eV per atom": {"r²SCAN": -0.81, "PBEsol": -0.85, "RPBE": -0.74, "optB86b-vdW": -0.77}, "r²SCAN mean Bader charges, e": {"Ti": 1.26, "Si": -1.26}, "r²SCAN chemical potentials, in eV from the pure elements'": {"Ti-rich": {"Ti": 0.0, "Si": -1.61}, "Si-rich": {"Ti": -1.61, "Si": 0.0}}}, "sites": {"on the Ti site": {"solution energy, eV": {"against pure Ti": {"r²SCAN": 4.55, "PBEsol": 4.03, "RPBE": 3.95, "optB86b-vdW": 4.03}, "Ti-rich": {"r²SCAN": 4.55, "PBEsol": 4.03, "RPBE": 3.95, "optB86b-vdW": 4.03}, "Si-rich": {"r²SCAN": 2.94, "PBEsol": 2.32, "RPBE": 2.47, "optB86b-vdW": 2.49}}, "agreement": "r²SCAN, PBEsol, RPBE and optB86b-vdW put its value against pure Ti from 3.95 to 4.55 eV, a spread of 13% of r²SCAN's value.", "in r²SCAN": {"guest's nearest atoms' distances, Å": {"Si": [2.37, 2.6, 2.6, 2.76, 2.76, 2.89, 3.0], "Ti": [2.87, 2.87, 3.06, 3.06]}, "guest's Bader charge, e": -0.17, "guest's Bader volume, Å³": 16.8, "guest's moment, μB": 0.0, "relaxation volume, Å³": 6.2, "those distances in the perfect crystal, Å": {"Si": [2.56, 2.57, 2.57, 2.57, 2.57, 2.72, 2.76], "Ti": [3.19, 3.19, 3.23, 3.23, 3.23, 3.23]}, "guest's distance from the site, Å": 0.44, "largest move of a host atom, Å": 0.21, "strain energy of the fixed cell, eV": 0.01, "atoms around the guest (x y z from it, Å)": "Si -0.66 0.00 -2.27; Si -1.13 -1.82 1.47; Si -1.12 1.83 1.47; Si 2.06 -1.79 0.42; Si 2.05 1.80 0.42; Ti -2.01 -1.80 -0.96; Ti -2.01 1.81 -0.96; Si 2.70 0.01 -1.04; Si -0.60 0.01 2.94; Ti 1.22 -1.80 -2.15; Ti 1.22 1.81 -2.15; Ti -3.00 0.01 1.56"}}, "on the Si site": {"solution energy, eV": {"against pure Si": {"r²SCAN": 0.4, "PBEsol": 0.4, "RPBE": 0.45, "optB86b-vdW": 0.36}, "Ti-rich": {"r²SCAN": -1.21, "PBEsol": -1.31, "RPBE": -1.03, "optB86b-vdW": -1.19}, "Si-rich": {"r²SCAN": 0.4, "PBEsol": 0.4, "RPBE": 0.45, "optB86b-vdW": 0.36}}, "agreement": "r²SCAN, PBEsol, RPBE and optB86b-vdW put its value against pure Si from 0.36 to 0.45 eV, a spread of 23% of r²SCAN's value.", "in r²SCAN": {"guest's nearest atoms' distances, Å": {"Si": [2.45, 2.45], "Ti": [2.56, 2.59, 2.59, 2.6, 2.6, 2.76, 2.81]}, "guest's Bader charge, e": -1.3, "guest's Bader volume, Å³": 19.7, "guest's moment, μB": 0.0, "relaxation volume, Å³": 2.3, "those distances in the perfect crystal, Å": {"Si": [2.39, 2.39], "Ti": [2.56, 2.57, 2.57, 2.57, 2.57, 2.72, 2.76]}, "guest's distance from the site, Å": 0.05, "largest move of a host atom, Å": 0.05, "strain energy of the fixed cell, eV": 0.0, "atoms around the guest (x y z from it, Å)": "Si -0.60 1.83 1.51; Si -0.60 -1.83 1.51; Ti 0.86 0.00 -2.41; Ti 1.83 1.84 0.13; Ti 1.83 -1.84 0.13; Ti -1.47 -1.84 -1.10; Ti -1.47 1.84 -1.10; Ti 0.84 0.00 2.63; Ti -2.43 0.00 1.41; Si 3.24 0.00 -1.01; Si -3.28 0.00 -1.01"}}, "added, as an interstitial": {"solution energy, eV": {"r²SCAN": 4.36, "PBEsol": 4.02, "RPBE": 4.09, "optB86b-vdW": 4.1}, "agreement": "r²SCAN, PBEsol, RPBE and optB86b-vdW put it from 4.02 to 4.36 eV, a spread of 8% of r²SCAN's value.", "in r²SCAN": {"form": "The guest is on a site of Si, 0.07 Å from its centre. An atom of Si (3.2 Å from the guest) lies off the sites, 2.32 Å from an atom of Ti.", "guest's nearest atoms' distances, Å": {"Si": [2.45, 2.45], "Ti": [2.56, 2.59, 2.59, 2.59, 2.59, 2.87, 2.98]}, "guest's Bader charge, e": -1.23, "guest's Bader volume, Å³": 19.7, "guest's moment, μB": 0.0, "relaxation volume, Å³": 19.8, "atoms around the guest (x y z from it, Å)": "Si -0.61 1.83 -1.51; Si -0.61 -1.83 -1.51; Ti 0.87 0.00 2.40; Ti -1.49 -1.82 1.07; Ti -1.49 1.82 1.07; Ti 1.83 -1.83 -0.17; Ti 1.83 1.83 -0.17; Ti 1.13 0.00 -2.64; Ti -2.70 0.00 -1.26; Si -1.17 0.00 -3.00; Si 3.24 0.00 0.99", "strain energy of the fixed cell, eV": 0.13}}}, "compared": {"Ti-rich": {"lowest of these sites": {"r²SCAN": "Si site", "PBEsol": "Si site", "RPBE": "Si site", "optB86b-vdW": "Si site"}, "each route's highest saddle over the guest on its lowest site, eV": {"as an interstitial": {"r²SCAN": 7.45, "PBEsol": 7.26, "RPBE": 6.9, "optB86b-vdW": 7.1}, "by Si vacancies": {"r²SCAN": 4.17, "PBEsol": 4.14, "RPBE": 3.75, "optB86b-vdW": 4.0}}, "lowest of these routes": {"r²SCAN": "by Si vacancies", "PBEsol": "by Si vacancies", "RPBE": "by Si vacancies", "optB86b-vdW": "by Si vacancies"}}, "Si-rich": {"lowest of these sites": {"r²SCAN": "Si site", "PBEsol": "Si site", "RPBE": "Si site", "optB86b-vdW": "Si site"}, "each route's highest saddle over the guest on its lowest site, eV": {"as an interstitial": {"r²SCAN": 5.84, "PBEsol": 5.55, "RPBE": 5.42, "optB86b-vdW": 5.56}, "by Si vacancies": {"r²SCAN": 5.78, "PBEsol": 5.85, "RPBE": 5.23, "optB86b-vdW": 5.54}}, "lowest of these routes": {"r²SCAN": "by Si vacancies", "PBEsol": "as an interstitial", "RPBE": "by Si vacancies", "optB86b-vdW": "by Si vacancies"}}}, "run_times": ["r²SCAN relaxation of the perfect supercell, in our DFT code (96 atoms): 67 s on 16 vCPUs (AMD EPYC).", "r²SCAN single points at the full cutoff, on the fine mesh with a search for lower electronic states, and on the coarse mesh, in our DFT code, 9 runs (96 to 97 atoms): 21 to 29 s each on one H100.", "single points in PBEsol, RPBE, optB86b-vdW, in our DFT code, 4 runs (96 to 97 atoms): 9 to 28 s each on one H100.", "relaxations of a reference crystal or molecule in each functional, in our DFT code, 8 runs (2 to 8 atoms): 5 to 53 s each on 8 vCPUs (AMD EPYC).", "a search for single sites' forms with the learned potential PET-MAD-S 1.6, which only proposes structures, 2 runs (96 atoms): 49 to 65 s each on 4 vCPUs (AMD EPYC).", "r²SCAN relaxations of one site, in our DFT code, 2 runs (96 atoms): 50 to 64 s each on 8 vCPUs (Intel Xeon 6975P-C).", "a search for forms and paths with the learned potential PET-MAD-S 1.6, which only proposes structures, 2 runs (97 atoms): 1,024 to 1,511 s each on 8 vCPUs (AMD EPYC).", "a stretch of the search for the lowest path, which is many r²SCAN relaxations and elastic bands, in our DFT code (97 atoms): 247 s on one H100."]}